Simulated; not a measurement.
{"formula": "Sc4BiSbSe2", "space_group": "P2/m", "property": "optical response and colour of a metal", "method": {"name": "r²SCAN", "program": "dft", "known_error": "In our tests on 21 metals, its reflectance near 633 nm missed the measured one by 4 percentage points in the median, but by 19 to 28 in copper, TiN and AuAl₂, and in an earlier test by 38 in VN."}, "notes": ["The spectrum is that of independent particles, without local fields or spin–orbit coupling. The free electrons' damping isn't calculated, but taken as 0.1 eV. The transitions between bands are smeared by 0.1 eV, and their lifetimes, which would smooth peaks and dips, are left out.", "A reflectance is a flat surface's at normal incidence, and the colour is that of its mirror reflection in daylight. They and ε are means over polarisations. The film is free-standing and has that mean ε, and the sunlight is AM1.5G. The sphere is far smaller than the wavelength, and a value for a range is a mean over photon energy. The dip is the lowest clear local minimum from 390 to 750 nm, and its place is only rough.", "The lowest plasmon is taken as the first energy at which ε₁ rises through zero with an ε₂ under 2, or under 5 if that zero is sharp. The strongest peak of energy loss can lie far higher. Over 8 eV ε₁ often grazes zero, so the plasmon can be many eV wide, and another zero could have counted. Its energy hasn't been tested against measurement."], "structure": {"cell": {"a": 6.968, "b": 4.013, "c": 7.033, "beta": 109.26}, "sites": [["Sc", "2m", 0.249, 0, 0.7342], ["Sc", "2n", 0.2621, 0.5, 0.2704], ["Bi", "1a", 0, 0, 0], ["Sb", "1e", 0.5, 0.5, 0], ["Se", "1f", 0, 0.5, 0.5], ["Se", "1g", 0.5, 0, 0.5]], "relaxed_in": "r²SCAN", "starting_structure": "a calculated one from the Alexandria database"}, "values": {"unscreened_plasma_energy_of_free_electrons_eV": 3.68, "least_unscreened_plasma_energy_over_polarisations_eV": 3.27, "polarisation_of_plasmon_and_onset": "in the direction in which the crystal conducts best", "lowest_plasmon_eV": 16.39, "interband_onset_eV": null, "reflectance_percent": {"450 nm": 39, "550 nm": 37, "633 nm": 35, "650 nm": 35}, "permittivity_at_633_nm": {"ε1": 5.4, "ε2": 9.2}, "dip_in_reflectance": {"wavelength_nm": 630, "reflectance_percent": 35}, "interband_ε2": {"0.5 eV": 13, "0.75 eV": 16, "1 eV": 11, "1.25 eV": 10, "1.5 eV": 10, "2 eV": 9.0, "3 eV": 11, "5 eV": 8.0}, "colour_CIELAB": {"L*": 67, "a*": -2, "b*": -3, "C*": 4}, "sunlight_absorbed_by_an_opaque_piece_percent": 57, "daylight_through_a_10_nm_film_percent": 39, "width_of_hyperbolic_range_eV": 0.0, "absorption_of_a_small_sphere_in_water_um2_per_um3": {"400 to 700 nm": 15, "700 to 1350 nm": 10}, "mean_interband_ε2_from_800_to_2500_nm": 12}, "ground_state": {"method": "r²SCAN", "program": "dft", "energy_above_hull_meV_per_atom": 47, "magnetic_order": "none"}, "notes_on_the_results": {"notes": ["The free electrons' plasma energy is 3.68 eV (3.9 along b, 3.8 at 5° from a and 3.3 nearly perpendicular to the ab plane). The plasmon is given for light polarised in the direction in which the crystal conducts best. That polarisation's ε₁ first rises through zero at 1.21 eV, but with an ε₂ of 9.5 that is too damped to count as a plasmon. The lowest zero that is sharp, or has little loss, is the plasmon at 16.39 eV.", "Up to 8 eV, the mean ε₂ of the transitions between bands has a local peak of 12 at 2.6 eV. For light polarised in the direction in which the crystal conducts best, the ε₂ of the transitions between bands is already over 1 at 0.3 eV, the lowest energy that is looked at, so no onset is given. A clear window, in which it stays under 1 just above the plasmon, is looked for only where the plasmon lies under 5 eV.", "At 633 nm, depending on the polarisation, the reflectance runs from 32 to 40%, a contrast of 8 points.", "The absorption of a small sphere of it in water has no strong, clear peak between 0.5 and 5 eV, but rises to 51 μm² per μm³ by 5 eV. The sphere's plasmon needs ε₁ near −3.5 and a small ε₂.", "From 5.18 eV to 5.78 eV, ε₁ is negative for one polarisation and positive for another, and that is the widest of several such stretches. But to count as hyperbolic it has to be larger in size than ε₂ in both, and no such range is 0.05 eV wide. Within that stretch it comes nearest at 5.57 eV, where ε is −0.70 + 7.4i along b and 0.76 + 7.9i nearly perpendicular to the ab plane."]}, "run_times": {"this_property": ["r²SCAN single point with independent-particle optics (8 atoms, 336 k-points, 168-point k-mesh for the optics, 127 bands, k·p interpolation between the k-points): 1.9 min on 4 vCPUs (AMD EPYC)."]}}